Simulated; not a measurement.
{"formula": "K3LuB24", "space_group": "Amm2", "property": "relaxed structure and formation energy", "method": {"name": "r²SCAN", "program": "dft", "known_error": "On alloys and other crystals with few anions or none in our tests, it missed measured formation enthalpies by 0.05 eV per atom and volumes by 1.5% on average. Its competing phases and elements may have used any of our builds. Put on one zero, their energies agreed within 0.13 meV per atom in nine of ten, but about one magnetic run in fifty ended in another state."}, "notes": ["A learned potential took the relaxation's first steps, and DFT finished it. No distortion of lower symmetry was looked for, except any that an order of spins or orbitals brings, so the crystal may be unstable against one.", "The hull is built from a list of measured and predicted phases of these elements, in the same method. Most of those were relaxed by a learned potential and then loosely by DFT, which in a few left the potential's cell as it was.", "The states at the Fermi level are averaged over about 0.1 eV.", "A label such as K1 counts that element's sites, in the structure's order.", "Our list of phases has no other structure of this formula, so none was compared."], "values": {"formation_energy_eV_per_atom": -0.193, "energy_above_hull_meV_per_atom": 0, "cohesive_energy_eV_per_atom": 5.75, "band_gap_eV": 0.0, "states_at_fermi_level_per_eV_per_atom": 0.09, "unenhanced_sommerfeld_coefficient_mJ_per_K2_per_mol_of_atoms": 0.21, "density_g_per_cm3": 3.13, "volume_Å3_per_atom": 10.44, "magnetic_order": "none", "dimensions_of_bonding": 3, "is_polar": true, "nearest_neighbours_Å": {"B–B": 1.63, "Lu–B": 2.66, "K–B": 3.05}, "neighbours": {"K1 and K2": "24 B at 3.05 to 3.13 Å", "Lu": "22 B at 2.66 to 3.37 Å [2 more B at 3.51 Å]", "B1, B2, B3, B5 and B6": "5 B at 1.66 to 1.79 Å and 4 K at 3.05 to 3.10 Å", "B4": "5 B (1 at 1.63, 2 at 1.73 and 2 at 1.75 Å) and 3 Lu (1 at 2.66 and 2 at 3.08 Å)", "B7 and B8": "5 B at 1.69 to 1.78 Å, 2 Lu (1 at 2.76 to 2.92 and 1 at 3.19 to 3.37 Å) and 2 K at 3.10 to 3.13 Å"}, "lowest_mixture_of_other_formulas": [{"formula": "KB6", "space_group": "Pm-3m", "share_of_atoms": 0.75, "formation_energy_eV_per_atom": -0.081, "structure_is_from": "the Materials Project"}, {"formula": "LuB4", "space_group": "P4/mbm", "share_of_atoms": 0.134, "formation_energy_eV_per_atom": -0.597, "structure_is_from": "the Materials Project"}, {"formula": "LuB12", "space_group": "Fm-3m", "share_of_atoms": 0.116, "formation_energy_eV_per_atom": -0.257, "structure_is_from": "the Materials Project"}], "energy_above_that_mixture_meV_per_atom": -23}, "structure": {"cell": {"a": 16.719, "b": 5.88, "c": 5.946}, "sites": [["K", "2a", 0, 0, 0], ["K", "4c", 0.2498, 0, 0.0005], ["Lu", "2b", 0.5, 0, 0.9226], ["B", "4c", 0.05, 0, 0.5], ["B", "4c", 0.2011, 0, 0.5], ["B", "4c", 0.3029, 0, 0.5002], ["B", "4c", 0.4512, 0, 0.4969], ["B", "8f", 0.126, 0.1509, 0.3499], ["B", "8f", 0.126, 0.1509, 0.6501], ["B", "8f", 0.379, 0.1498, 0.3513], ["B", "8f", 0.3784, 0.1501, 0.6473]], "relaxed_in": "r²SCAN", "before_relaxation": {"source": "a guess, made by putting other elements into another crystal's structure, and relaxing or resizing it with learned potentials", "space_group": "Amm2", "cell": {"a": 16.665, "b": 5.878, "c": 5.905}, "sites": [["K", "2a", 0, 0, 0], ["K", "4c", 0.2508, 0, 0.0008], ["Lu", "2b", 0.5, 0, 0.9414], ["B", "4c", 0.0504, 0, 0.5005], ["B", "4c", 0.202, 0, 0.5008], ["B", "4c", 0.3037, 0, 0.5006], ["B", "4c", 0.4515, 0, 0.4995], ["B", "8f", 0.1266, 0.1505, 0.3505], ["B", "8f", 0.1266, 0.1507, 0.6508], ["B", "8f", 0.3794, 0.1496, 0.3524], ["B", "8f", 0.3791, 0.15, 0.6501]]}}, "notes_on_the_results": {"notes": ["The formation energy is relative to bcc K, hcp Lu (ferromagnetic in r²SCAN, unlike the real metal; the moments lower that metal by about 25 meV per Lu atom) and α-rhombohedral B.", "No moments survive from a start with parallel spins."]}, "run_times": {"relaxation_and_ground_state": ["The learned potential PET-MAD, first guess at the structure, which DFT may not use (28 atoms): 12 s on 4 vCPUs (Intel Xeon).", "r²SCAN single point (28 atoms, 32 k-points, spin-polarised): 37 s on 4 vCPUs (Intel Xeon).", "r²SCAN single point, 3 runs (28 atoms): from 14 s (120 k-points, light settings) to 27 s (120 k-points, spin-polarised, light settings) on 16 vCPUs (Intel Xeon), summing to 62 s.", "r²SCAN relaxation (28 atoms, 196 k-points, 6 steps): 21 s on 16 vCPUs (AMD EPYC).", "r²SCAN single point with band energies (28 atoms, 196 k-points, bands at 166 k-points): 41 s on 16 vCPUs (Intel Xeon).", "Together these used 36 vCPU-minutes."]}}